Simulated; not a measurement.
{"formula": "BeAl2Po4", "space_group": "I-4", "property": "orbital make-up of the electronic states", "method": {"name": "r²SCAN+rVV10, with Löwdin's projections of the states", "program": "our DFT code", "known_error": "In our tests on 61 crystals, our DFT code and VASP agreed within 0.05 eV on a centre and 1 point on a share nine times in ten, but another choice of orbitals often changes a share by 10 to 60% of itself, and typically moves a centre by 0.1 eV, or by 0.3 for an early metal's d and 0.7 for a metal's p."}, "notes": ["Our DFT code projects the states on free atoms' orbitals, made orthogonal by Löwdin's method, and our own script averages over energy, so counts and shares are approximate.", "A shell's centre is the mean energy of the middle 80% of its filled states, over all its element's atoms, and its marks are the means around their 10% and 90% points. Its count includes its share of the bonds, so a formally empty shell has one too.", "Energies are from the valence-band top, and states are counted down to −17 eV. A shell may have gaps between its marks, so its centre is a mean and needn't be a level. Weight in a distant band can pull a mark far out, and the centre too.", "The shares of the highest filled and the lowest empty state are means over any states that are degenerate with them. Those within 0.3 eV can differ, since a flatter band nearby can outweigh that state.", "These states are calculated without spin–orbit coupling, which would split Po 6p, and could mix or swap the make-up of the band edges.", "The remaining notes are on the crystal's structure and ground state.", "Nearly all the compounds of Po from which the hull is built are copies of like elements' compounds, so a missing competing phase is likelier than usual.", "Without spin–orbit coupling, the gap in r²SCAN+rVV10 of a compound of Pb, Bi or Po can be far wider than the real one, as it is in PbTe and Bi₂Te₃.", "With spin–orbit coupling a gap in r²SCAN+rVV10 is usually too narrow, so it needn't be nearer the real one than the gap without."], "caution": "Some of these results are doubtful; see the notes after them.", "structure": {"cell": {"a": 6.035, "c": 12.092}, "sites": [["Be", "2a", 0, 0, 0], ["Al", "2b", 0, 0, 0.5], ["Al", "2c", 0, 0.5, 0.25], ["Po", "8g", 0.2164, 0.2581, 0.8703]], "relaxed_in": "r²SCAN+rVV10", "starting_structure": "a guess, made by putting other elements into another crystal's structure, with its cell estimated from like compounds, by learned potentials and a fit to DFT's volumes"}, "values": {"filled_shells": {"Al 3p": {"electrons_per_atom": 1.8, "centre_eV": -4.11, "lower_mark_eV": -12.9, "upper_mark_eV": -1.3}, "Po 6p": {"electrons_per_atom": 4.2, "centre_eV": -2.49, "lower_mark_eV": -5.1, "upper_mark_eV": -0.7}}, "shares_within_0.3_eV_of_the_valence_band_top_percent": {"Po 6p": 87, "Al 3p": 4, "the rest": 8}, "shares_within_0.3_eV_of_the_conduction_band_bottom_percent": {"Po 6p": 24, "Al 3p": 14, "the rest": 62}, "shares_of_the_highest_filled_state_percent": {"Po 6p": 91, "Al 3p": 2, "the rest": 7}, "shares_of_the_lowest_empty_state_percent": {"Po 6p": 26, "the rest": 74}}, "ground_state": {"method": "r²SCAN+rVV10", "program": "our DFT code", "energy_above_hull_meV_per_atom": 0, "magnetic_order": "none"}, "notes_on_the_results": {"notes": ["The rest of the states lies in shells that aren't named, such as most elements' outer s, or in no orbital, as between the atoms. At the conduction-band bottom it is so large that the named shells are a poor description."]}, "run_times": {"this_property": ["Our DFT code, r²SCAN+rVV10 single point with density of states (7 atoms, 5×5×5 k-mesh, 10×10×10 k-mesh for the density of states): 52 s on 16 vCPUs (Intel Xeon)."]}}